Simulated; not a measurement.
{"formula": "Sc2Hf5Zr4", "space_group": "C2/m", "property": "orbital make-up of the electronic states", "method": {"name": "r²SCAN, with Löwdin's projections of the states", "program": "our DFT code", "known_error": "In our tests on 61 crystals, our DFT code and VASP agreed within 0.05 eV on a centre and 1 point on a share nine times in ten, but another choice of orbitals often changes a share by 10 to 60% of itself, and typically moves a centre by 0.1 eV, or by 0.3 for an early metal's d and 0.7 for a metal's p."}, "notes": ["Our DFT code projects the states on free atoms' orbitals, made orthogonal by Löwdin's method, and our own script averages over energy, so counts and shares are approximate.", "A shell's centre is the mean energy of the middle 80% of its filled states, over all its element's atoms, and its marks are the means around their 10% and 90% points. Its count includes its share of the bonds, so a formally empty shell has one too.", "Energies are from the Fermi level, and states are counted down to −17 eV. A shell may have gaps between its marks, so its centre is a mean and needn't be a level. Weight in a distant band can pull a mark far out, and the centre too.", "Densities of states are of both spins, and are converged to about 5%, except beside narrow peaks and in dips. Those at the Fermi level are averaged over about 0.1 eV, so beside a steep edge they take in its tail.", "The rest of the states lies in shells that aren't named, such as most elements' outer s, or in no orbital, as between the atoms. Most metals' empty p shells aren't projected on, so their neighbours' counts and shares take in part of that weight.", "The d shell of Sc is wide enough to take in part of the neighbours' states, so its weight in the filled states and at the Fermi level can be too high.", "These states are calculated without spin–orbit coupling, which would split Hf 5d."], "structure": {"cell": {"a": 16.311, "b": 4.505, "c": 7.154, "beta": 105.49}, "sites": [["Sc", "4i", 0.0926, 0, 0.4518], ["Hf", "2a", 0, 0, 0], ["Hf", "4i", 0.2697, 0, 0.3646], ["Hf", "4i", 0.3635, 0, 0.8153], ["Zr", "4i", 0.1817, 0, 0.9132], ["Zr", "4i", 0.4531, 0, 0.2608]], "relaxed_in": "r²SCAN", "starting_structure": "a calculated one from the Alexandria database"}, "values": {"filled_shells": {"Sc 3d": {"electrons_per_atom": 1.8, "centre_eV": -1.2, "lower_mark_eV": -2.8, "upper_mark_eV": -0.2}, "Hf 5d": {"electrons_per_atom": 3.1, "centre_eV": -1.41, "lower_mark_eV": -2.9, "upper_mark_eV": -0.3}, "Zr 4d": {"electrons_per_atom": 3.2, "centre_eV": -1.36, "lower_mark_eV": -2.8, "upper_mark_eV": -0.2}}, "states_at_the_fermi_level_per_eV_per_atom": 1.48, "mean_states_per_eV_per_atom_in_ranges_from_the_fermi_level": {"−1.5 to 0 eV": 1.2, "−0.3 to 0 eV": 1.4, "0 to 0.3 eV": 1.38, "0 to 1.5 eV": 1.24}, "shares_at_the_fermi_level_percent": {"Zr 4d": 35, "Hf 5d": 35, "Sc 3d": 14, "the rest": 16}, "states_at_the_fermi_level_per_eV_per_atom_of_its_element": {"Sc 3d": 1.13, "Hf 5d": 1.14, "Zr 4d": 1.42}}, "ground_state": {"method": "r²SCAN", "program": "our DFT code", "energy_above_hull_meV_per_atom": 102, "magnetic_order": "none"}, "notes_on_the_results": {"notes": ["Within 1.5 eV of the Fermi level the density of states, per eV and atom and averaged over about 0.1 eV, is highest (1.49) at −0.05 eV. Within 1.5 eV of the Fermi level it is lowest (0.98) at +1.45 eV."]}, "run_times": {"this_property": ["Our DFT code, r²SCAN single point with density of states (11 atoms, 320 k-points, 2,250-point k-mesh for the density of states): 2.4 min on 16 vCPUs (Intel Xeon)."]}}